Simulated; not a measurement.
{"formula": "La2S3", "space_group": "C2/m", "property": "refractive index and optical absorption", "method": {"name": "r²SCAN+rVV10 by independent particles, moved to HSE06's gap, without excitons, local fields, phonons or spin–orbit coupling", "program": "dft", "known_error": "In our tests on 54 crystals with direct gaps over 1.2 eV, it missed the refractive index measured below the gap by 3% on average, while Abbe numbers were about a quarter too high, and absorption near the edge was often only half the measured."}, "notes": ["r²SCAN+rVV10 misplaces the f levels of La, so the transitions from or to them are unreliable.", "The onsets share the error of HSE06's gap. In our tests on 150 semiconductors to which it gave 1 to 4 eV, HSE06 missed the measured gap by 0.3 eV on average, and was up to about 1 eV too narrow in ionic ones.", "Coordinates of k are in the reciprocal axes of the conventional cell.", "The remaining notes are on the crystal's structure and ground state.", "The gap in r²SCAN+rVV10 is typically 20 to 30% too narrow, by our tests."], "values": {"refractive_index_at_long_wavelengths": 2.28, "electronic_permittivity": 5.19, "refractive_index_at_589_nm": 2.42, "refractive_index_at_589_nm_by_polarisation": {"perpendicular to the ab plane": 2.38, "along b": 2.43, "along a": 2.44}, "birefringence_at_long_wavelengths": 0.059, "birefringence_at_589_nm": 0.063, "abbe_number": 11, "onset_of_direct_absorption_at_1_per_μm_eV": 3.25, "onset_above_band_gap_eV": 0.32, "onset_of_direct_absorption_at_10_per_μm_eV": 3.37, "direct_absorption_at_589_nm_per_μm": 0, "efficiency_of_an_ideal_solar_cell_0.5_μm_thick_by_direct_absorption_percent": 2.5}, "measured": ["Measured on La2S3 (γ, Th3P4-defect structure, I-43d): electronic permittivity 7.", "Measured on La2S3 (phase not stated): refractive index 2.85 (at 589 nm, only one index listed).", "Measured on La2S3 (phase not stated): refractive index 2.85 (at 589 nm).", "Measured on La2S3 (γ, Th3P4-defect structure, I-43d): refractive index 2.8 (at 550 nm)."], "structure": {"cell": {"a": 7.351, "b": 12.686, "c": 7.096, "beta": 109.52}, "sites": [["La", "2a", 0, 0, 0], ["La", "2d", 0, 0.5, 0.5], ["La", "4g", 0, 0.3284, 0], ["S", "4i", 0.278, 0, 0.7696], ["S", "8j", 0.2482, 0.3424, 0.7669]], "relaxed_in": "r²SCAN+rVV10", "starting_structure": "a calculated one from the Alexandria database"}, "ground_state": {"method": "r²SCAN+rVV10", "program": "dft", "energy_above_hull_meV_per_atom": 164, "magnetic_order": "none"}, "notes_on_the_results": {"notes": ["Every transition is moved up by 0.52 eV, which makes the least direct gap 2.93 eV, as in HSE06. That is also its band gap.", "The transition across r²SCAN+rVV10's least direct gap, at the zone-boundary point k = (0, 1, 0), is forbidden or nearly so: its Kane energy 2|p|²/m is under 0.01 eV. The first transition at that point whose mean Kane energy is 1 eV or more lies 0.32 eV higher.", "Direct absorption that is under 1 per μm, but can still matter in a thick piece, begins at the least direct gap of 2.93 eV.", "The polarisations' onsets lie close together: their spread, from where one reaches 1 per μm to where all do, is 0.06 eV.", "Up to 10 eV, the mean ε₂, smoothed by 0.1 eV, has peaks of 5.9 at 5.0 eV and 7.3 at 6.6 eV.", "Sunlight (AM1.5G) offers 2.3 mA/cm² above the band gap of 2.93 eV, of which a film 500 nm thick on a mirror, with no reflection at its front, absorbs 1.0. With only the radiative loss of a perfect absorber with that gap, a film's efficiency would be 2.5%.", "The remaining notes are on the crystal's structure and ground state.", "The crystal lies 164 meV per atom above another structure of this formula, a measured one (COD 1527122) in space group Pnma."]}, "run_times": {"this_property": ["HSE06 single point with band energies (10 atoms, 36 k-points, bands at 5 k-points): 14 s on 16 vCPUs (Intel Xeon).", "r²SCAN+rVV10 single point with independent-particle optics (10 atoms, 4×4×4 k-mesh, 143 bands, k·p interpolation between the k-points): 42 s on 4 vCPUs (AMD EPYC).", "r²SCAN+rVV10 single point with independent-particle optics (10 atoms, 4×4×4 k-mesh, 1 k-point for the optics, 68 empty bands): 17 s on 4 vCPUs (AMD EPYC).", "Together these used 7.7 vCPU-minutes."]}}